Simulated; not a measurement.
{"formula": "LaAuBi2", "space_group": "P4/nmm", "property": "surface energy and work function", "of": {"face": "(0 0 1)", "terminations": ["La, with Bi at 0.58 Å beneath it as cut", "2 Bi, with La at 2.66 Å beneath it as cut"]}, "method": {"name": "r²SCAN+rVV10 on a slab", "program": "dft", "known_error": "In our r²SCAN tests, work functions were 0.2 eV too low on average and up to 0.7 (37 faces of 16 crystals), and five elements' mean surface energies within 21% of measurement; compounds' are untested."}, "notes": ["The surface stress is rough: in our test on one face of a metal, it went from 0.8 to 1.9 N/m with the mesh and the thickness.", "The cut breaks 18.3 La–Bi (3.54 Å) bonds per nm², for the two new faces together.", "The slab's two sides differ, so its energy and stress are their means, and any pair of numbers is in the order of the terminations.", "The slab is bare and stoichiometric. A learned potential (PET-OMat) chose its cut and starting positions, from which r²SCAN+rVV10 relaxed it, with its middle held. A reconstruction may have been missed, and no other thickness was tried.", "The values leave out spin–orbit coupling."], "caution": "The crystal's structure or ground state is in some doubt; see the notes after the results.", "structure": {"origin_choice": 2, "cell": {"a": 4.67, "c": 10.137}, "sites": [["La", "2c", 0.25, 0.25, 0.2373], ["Au", "2a", 0.75, 0.25, 0], ["Bi", "2b", 0.75, 0.25, 0.5], ["Bi", "2c", 0.25, 0.25, 0.8199]], "relaxed_in": "r²SCAN+rVV10", "starting_structure": "a calculated one from the Materials Project", "slab": {"atoms": 16, "thickness_A": 20.3, "surface_cell": {"a": 4.67, "b": 4.67, "gamma": 90.0}}}, "values": {"mean_surface_energy_J_per_m2": 0.87, "work_function_eV": [3.05, 4.95], "mean_tensile_surface_stress_averaged_over_directions_N_per_m": 0.1, "outer_atoms_move_out_from_slab_middle_A": [{"La": -0.34}, {"Bi": -0.01}]}, "ground_state": {"method": "r²SCAN+rVV10", "program": "dft", "energy_above_hull_meV_per_atom": 54, "magnetic_order": "none"}, "notes_on_the_results": {"notes": ["The remaining notes are on the crystal's structure and ground state.", "Learned potentials relaxed some other structures of this formula and put them higher, and DFT didn't calculate them, so one may still be lower."]}, "run_times": {"this_property": ["The learned potential PET-OMat, first guess at the structure, which DFT may not use (8 atoms): 11 s on 4 vCPUs (Intel Xeon).", "The learned potential PET-OMat, screening and relaxations of candidate slabs, 3 runs (at most 112 atoms): from 22 s (1 face) to 3.6 min (12 faces) on 16 vCPUs, summing to 4.5 min.", "r²SCAN+rVV10 relaxation in a fixed cell (16 atoms, 64 k-points, cell with vacuum, 5 steps): 26 s on 16 vCPUs (AMD EPYC).", "r²SCAN+rVV10 single point, 3 runs: from 17 s (8 atoms, 1,008 k-points) to 66 s (8 atoms, 960 k-points) on 4 vCPUs, summing to 2.1 min.", "r²SCAN+rVV10 relaxation in a fixed cell, 2 runs (24 atoms, 32 k-points, cell with vacuum, 7 steps): 81 s to 1.9 min each on 16 vCPUs (Intel Xeon).", "r²SCAN+rVV10 single point, 3 runs: from 27 s (8 atoms, 1,008 k-points) to 52 s (24 atoms, 60 k-points, cell with vacuum) on 16 vCPUs (Intel Xeon), summing to 2.2 min.", "Together these used 2.9 vCPU-hours.", "These runs were for 3 cuts of its faces together."]}}